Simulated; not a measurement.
{"formula": "ZnSiP2", "space_group": "I-42d", "property": "point defect", "of": {"defect": "Cr on Zn's site"}, "method": {"name": "r²SCAN supercell at one k-point, searched from several starting structures in PBEsol, corrected for its size, and set against HSE06's band edges", "program": "VASP 6.6.1, with our DFT code for the band edges and the permittivity, and pydefect 0.10.1 for the correction", "known_error": "Twenty-nine levels of Ti to Cu, nearly all in tetrahedral semiconductors, were 0.2 eV from measured ones on average, but both in gaps of over 3.5 eV were 0.8 too high; formation energies were 0.5 eV off for Schottky and Frenkel pairs, nearly all in halides, and a like calculation of neutral oxygen vacancies was 0.8 eV off."}, "notes": ["Charges from +4 to −2 were calculated, in a supercell of 48 atoms whose images lie 10.0 Å apart. There, at one mean-value k-point, away from Γ, VASP relaxed 36 defect structures with PBEsol, and then, with r²SCAN, the best at each charge that the defect held. A relaxation stops, often at its first step in the second functional, once it is predicted to gain under 4 meV more in the first or 8 meV in the second, and that gain is counted. One that runs out of steps may have up to 50 meV left. The size correction (after Kumagai and Oba) uses a static permittivity of 11.2 to 11.3 by axis.", "Where Cr has a partly filled d or f shell, its levels are less sure, since r²SCAN misplaces such a shell.", "Only the nearest neighbours are listed, so longer bonds may be left out.", "The remaining notes are on the crystal's structure and ground state.", "The gap in r²SCAN is typically 20 to 30% too narrow, by our tests."], "caution": "Some of these results are doubtful; see the notes after them.", "structure": {"cell": {"a": 5.378, "c": 10.466}, "sites": [["Zn", "4a", 0, 0, 0], ["Si", "4b", 0, 0, 0.5], ["P", "8d", 0.2668, 0.25, 0.125]], "relaxed_in": "r²SCAN", "starting_structure": "a calculated one from the Open Quantum Materials Database"}, "values": {"host_band_gap_eV": 1.99, "stable_charges": [1, 0, -1], "transition_levels": [{"charges": "+1/0", "above_valence_band_eV": 0.63, "below_conduction_band_eV": 1.36}, {"charges": "0/-1", "above_valence_band_eV": 1.44, "below_conduction_band_eV": 0.55}], "formation_energy_with_fermi_level_at_valence_band_top_eV": {"+2": 0.36, "+1": 0.32, "0": 0.95, "-1": 2.38}, "formation_energy_with_fermi_level_in_mid_gap_eV": 0.95, "growth_for_these_energies": {"favours_the_defect": "most", "chemical_potentials_from_elements_at_0_K_eV": {"Cr": -1.0, "Zn": -1.11}, "in_equilibrium_with": ["solid CrP from the Materials Project", "solid SiP from the Materials Project"]}, "unpaired_electrons": {"+1": 3, "0": 4, "-1": 5}, "capture_of_a_carrier": {"charge_before": 1, "captures": "electron", "zero_phonon_line_eV": 1.36, "relaxation_energy_eV": 0.14, "mean_phonon_energy_meV": 41, "huang_rhys_factor": 3.5, "classical_barrier_to_nonradiative_capture_eV": 2.54, "emission_peak_if_radiative_eV": 1.21, "emission_width_at_300_K_eV": 0.22}}, "ground_state": {"method": "r²SCAN", "program": "our DFT code", "energy_above_hull_meV_per_atom": 0, "magnetic_order": "none"}, "notes_on_the_results": {"notes": ["Aligned by the mean electrostatic potential, HSE06's valence-band top lies 0.33 eV below r²SCAN's, and its conduction-band bottom 0.10 eV above r²SCAN's, whose gap is 1.57 eV with the supercell's settings. Unless it is said below, a deep level stays put while those edges move, so its depth changes by that edge's shift.", "At a charge of +1, with three unpaired electrons and 87% of the atoms' spin on one Cr, it has 4 P at 2.35 to 2.39 Å, where Zn had 4 P at 2.36 Å. At a charge of 0, with four unpaired electrons and 91% of the atoms' spin on one Cr, it has 4 P at 2.39 Å, where Zn had 4 P at 2.36 Å. At a charge of −1, with five unpaired electrons and 89% of the atoms' spin on one Cr, it has 4 P at 2.38 Å, where Zn had 4 P at 2.36 Å.", "At a charge of +1 the defect can capture an electron from the conduction-band bottom, which frees 1.36 eV. The atoms then move, by 1.4 amu^½ Å in mass-weighted distance, and give 0.14 eV to phonons, so the emission peaks at 1.21 eV. Of that relaxation, 0.03 eV is the correction for the cell's size, mostly for the ions' polarisation beyond it. The motion and its forces are only those within the cell. By the forces that set off that motion, the phonons' mean energy is 41 meV, and so the Huang–Rhys factor is 3.5. That makes the band 0.18 eV wide at half its height in the cold, and 0.22 eV at 300 K. The two states' parabolas cross 2.5 eV up, which is the classical barrier to capture without light. Any error in HSE06's gap passes into these energies. Stiff modes rule the phonons' mean energy, so the Huang–Rhys factor is a lower bound. This isn't the light of a transition within Cr's own d or f shells, which wasn't calculated. In our tests in GaN, this method's emission peaks were 0.15 to 0.9 eV too low.", "With the Fermi level at the valence-band top, the formation energy is 3.60 eV at a charge of +4. By these runs that charge is never stable, and in a larger cell the defect may not keep it."]}, "run_times": {"this_property": ["Our DFT code, r²SCAN single point (8 atoms, 75 k-points): 4 s on 4 vCPUs (AMD EPYC).", "Our DFT code, HSE06 single point with band energies (8 atoms, 75 k-points, bands at 2 k-points): 25 s on 16 vCPUs (AMD EPYC).", "Our DFT code, r²SCAN single point with band energies (8 atoms, 147 k-points, bands at 4 k-points): 4 s on 4 vCPUs (AMD EPYC).", "Our DFT code, r²SCAN DFPT Γ-point phonons, permittivity and Born charges with their ground state (8 atoms, 5×5×5 k-mesh, further k-points of its own for the field's response): 18 s on 16 vCPUs (AMD EPYC).", "pydefect, finite-size charge corrections, 36 runs: 1 to 3 s each on 4 vCPUs (AMD EPYC), summing to 74 s.", "Its runs, timed or not, include those on the perfect crystal, and any on an element, but not those behind its hull of competing phases."]}}